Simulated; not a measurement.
{"step": "ScCl3* + AlI2* → AlClI2* + ScCl2*", "face": "Al₃Sc(111)", "about": "Part of a network of reactions for the thermal atomic layer deposition of Al3Sc on itself. The slab was cut from the crystal at rev-vdW-DF2's lattice (a = 4.094 Å), and is 7.3 Å thick, with its lowest 50% of atoms held and Al and Sc outermost. In rev-vdW-DF2 it had the lowest surface energy of 9 endings of 5 low-index faces that aren't polar, each in its smallest cell, at chemical potentials midway between those of the film's equilibria with its two neighbouring solids. In rev-vdW-DF2's tests of this slab with Cl, CO and an adatom, a finer k-mesh than the energies' moved an energy of adsorption by up to 0.03 eV (2.3%), a wider cell (where the site was the same) by 0.04 eV (2.8%), and more held layers by 0.11 eV (7.6%), where the percentages are of those energies' mean size.", "method": "Plane-wave PAW DFT in our DFT code. rev-vdW-DF2 made the structures and vibrations, from starts that learned potentials proposed, and r²SCAN+rVV10, optB88-vdW and RPBE are single points on those structures. optB88-vdW is close kin to rev-vdW-DF2, so their agreement shows little, and RPBE has no dispersion, so it binds large fragments too weakly. A star marks what is adsorbed. Each fragment is alone in its cell on a clean face, where a film that grows is crowded and rough. Energies are electronic, with no zero-point energy unless they say so. The slab is Al48Sc16, with its lowest 32 atoms held, in a cell of 1.16 nm² by 25 Å, with a dipole correction. Its k-mesh is 2×2 shifted for structures and 3×3 shifted for energies, which are extrapolated from a Gaussian smearing of 0.2 eV. Each energy had a search for lower electronic states. rev-vdW-DF2's also tested for a magnet, and the other methods have spin only where it found one. Wavenumbers are with the slab held still, so by the reduced mass the stretch of a bond to one of its atoms is too low, by up to about half where that atom is much the lighter. Reactants and products are each at their lowest found, and apart, from runs that aren't among those timed here. For a metal complex that any cycle doses, a whole silane, H2, O2, O3 and N2O, that is only among the forms in which it lands from the gas. Atoms count as bonded within 1.22 times the sum of their covalent radii plus 0.1 Å, and hollows of different stacking aren't told apart.", "search": "The learned potential PET-MAD began 18 scans and 40 guesses with the bonds half made, and refined the lowest, which it also tried at 24 other places. Another learned potential climbed from 32 copies of the lowest tops. DFT tried 3 of the lowest paths, and a lower one may exist. Moves between sites and conformers are taken to be faster than the step. One calculator jumped between all these structures, which is the likely cause of any warning on its trajectory's energy.", "known_errors": ["Against 15 barriers of small molecules on Ru, Rh, Ir and NiAl, derived from measurements (three are those of functionals that match molecular beams, one of them RPBE), the mean absolute error was 0.41 eV (46% of the mean size) in rev-vdW-DF2, 0.50 (55%) in r²SCAN+rVV10, 0.35 (39%) in optB88-vdW and 0.16 (18%) in RPBE. On average rev-vdW-DF2 put the 7 from the gas 0.56 eV (77%) too low, the 5 splittings on the surface 0.29 eV (31%) too low and the 3 recombinations 0.28 eV (22%) too high. In rev-vdW-DF2, 29 differences between them of over 0.2 eV (0.87 on average) were 58% off, and 86% had the right sign. So rev-vdW-DF2 missed our pass mark (0.2 eV and 25%, with differences under 50% off and 85% right in sign). RPBE met it. Trends between faces are barely tested. No measured case had a halogen, a precursor or a large ligand, or was on Mo or a silicide.", "In all 26 whole reactions that were checked against tabulated enthalpies (of metal halides, carbonyls and RuO₄), all four methods put the way from the gaseous precursor to the film too far uphill, by a mean 1.6 to 1.9 eV a molecule (47% to 57% of the mean size). Their spread doesn't show this error, and how it's shared among the steps is unknown.", "A random 162 steps were searched again on PET-MAD alone, about three times as hard and from another seed. In rev-vdW-DF2 its top was over 0.1 eV lower (about 14% of a typical barrier) in 24, and that much higher in 11. Only 10 of the lower ones were converged saddles that lead to the products, and those were at most 0.5 eV lower.", "As a test of the program alone, VASP made r²SCAN+rVV10 single points on the same structures for 1099 steps of smaller fragments without spin. Its barriers differed from our DFT code's by a mean 0.004 eV (0.6% of their mean size), and by at most 0.03."], "outcome": "The top is a saddle that was converged on DFT's forces, with a negative curvature along its mode. DFT relaxations from its two sides gave the structures before and after it. Those could stop at 0.05 eV/Å, so either may be a shelf and no true minimum.", "top_above_the_reactants_eV": {"rev-vdW-DF2": 0.51, "r²SCAN+rVV10": 0.54, "optB88-vdW": 0.56, "RPBE": 0.68, "range": "0.17 eV, 30% of their mean size (0.05 eV without RPBE)"}, "reaction_energy_eV": {"rev-vdW-DF2": 0.64, "r²SCAN+rVV10": 0.66, "optB88-vdW": 0.67, "RPBE": 0.65, "range": "0.03 eV, 5% of their mean size (0.03 eV without RPBE)", "signs": "agree"}, "rates": {"about": "By transition-state theory, at kT/h over the highest in free energy of the top and the two sides, with no tunnelling, diffusion or count of equivalent paths. Where two fragments meet, a constant is per site, and is to be multiplied by both coverages. The adsorbate's atoms vibrate harmonically on a rigid slab, with imaginary modes and those under 50 cm⁻¹ raised to that, which understates the entropy of what is loosely bound.", "°C": [200, 300, 400], "forward": {"rev-vdW-DF2_zero_point_change_to_the_top_eV": -0.01, "rev-vdW-DF2_prefactor_over_the_top_at_300_°C_per_s": "1.8e+12", "log10_rate_constant_per_s": {"rev-vdW-DF2": [6.3, 7.5, 8.4], "r²SCAN+rVV10": [6.0, 7.4, 8.3], "optB88-vdW": [5.9, 7.3, 8.2], "RPBE": [5.1, 6.4, 7.3], "range": [1.2, 1.1, 1.1], "range_without_RPBE": [0.4, 0.2, 0.2]}}, "backward": {"rev-vdW-DF2_zero_point_change_to_the_top_eV": -0.01, "rev-vdW-DF2_prefactor_over_the_top_at_300_°C_per_s": "1.4e+12", "log10_rate_constant_per_s": {"rev-vdW-DF2": [13.0, 13.1, 13.1], "r²SCAN+rVV10": [13.0, 13.1, 13.1], "optB88-vdW": [13.0, 13.1, 13.1], "RPBE": [12.0, 12.0, 12.1], "range": [1.0, 1.1, 1.0], "range_without_RPBE": [0.0, 0.0, 0.0]}}}, "in_rev-vdW-DF2": {"apart": {"ScCl3*": "Sc to 3 Al; Cl to 1 Sc (×3)", "AlI2*": "Al to 2 Al and 1 Sc; I to 1 Sc (×2)", "AlClI2*": "Al to 2 Al and 1 Sc; Cl to 1 Sc; I to 1 Sc (×2)", "ScCl2*": "Sc to 3 Al and 2 Sc; Cl to 1 Sc (×2)"}, "along_the_path": {"before": {"eV_against_the_top_on_the_structures_mesh": -0.53, "parting_Sc1–Cl3_Å": 2.58, "forming_Cl3–Al5_Å": 4.31, "bonded": "Sc to 3 Al; Cl to 1 Sc (×3); Al to 3 Al and 1 Sc; I to 1 Sc"}, "top": {"eV_against_the_top_on_the_structures_mesh": 0.0, "parting_Sc1–Cl3_Å": 2.91, "forming_Cl3–Al5_Å": 2.51, "bonded": "Sc to 3 Al; Cl to 1 Sc (×3); Al to 2 Al and 1 Sc; I to 1 Sc"}, "after": {"eV_against_the_top_on_the_structures_mesh": -0.34, "parting_Sc1–Cl3_Å": 4.61, "forming_Cl3–Al5_Å": 2.26, "bonded": "Sc to 3 Al and 2 Sc; Cl to 1 Sc (×3); Al to 2 Al and 1 Sc; I to 1 Sc"}}, "at_the_top": {"bonds_to_the_slab_Å": {"Sc1–Al(s)": [2.88, 2.92, 2.94], "Cl2–Sc(s)": [2.63], "Cl3–Sc(s)": [2.63], "Cl4–Sc(s)": [2.6], "Al5–Al(s)": [2.7, 2.73], "Al5–Sc(s)": [3.11], "I6–Sc(s)": [3.01]}, "own_bonds_Å": {"Sc1–Cl2": 2.46, "Sc1–Cl3": 2.91, "Sc1–Cl4": 2.58, "Sc1–Al5": 3.14, "Cl3–Al5": 2.51, "Al5–I6": 2.81, "Sc1–I7": 2.99, "Al5–I7": 2.69}, "bader_charge_e": -1.1, "bader_charges_e": {"Sc1": 1.55, "Cl2": -0.72, "Cl3": -0.81, "Cl4": -0.74, "Al5": 0.89, "I6": -0.63, "I7": -0.63}, "work_function_eV": {"clean": 4.43, "with_it": 4.68}, "d_band_centre_of_the_bonded_atoms_when_clean_eV": 1.95, "largest_move_of_a_slab_atom_Å": 0.33, "wavenumbers_cm-1": "28i 19 32 45 54 60 68 80 83 102 115 116 149 163 169 195 207 221 233 284 303", "structure_Å": "Sc1 0.00 0.00 2.13; Cl2 -2.01 1.34 2.62; Cl3 2.32 1.70 2.56; Cl4 -0.95 -2.40 2.23; Al5 3.07 -0.64 2.08; I6 5.01 -2.57 2.72; I7 1.67 -1.18 4.31; Al(s) 0.16 1.73 -0.24; Al(s) 1.59 -0.83 -0.18; Al(s) -1.29 -0.72 -0.34; Sc(s) -2.67 1.71 0.10; Sc(s) 3.02 1.70 0.03; Sc(s) 0.08 -3.25 0.01; Al(s) 4.60 -0.65 -0.18; Sc(s) 5.88 -3.25 -0.08"}}, "notes": ["In rev-vdW-DF2, r²SCAN+rVV10, optB88-vdW the top lies below the reactants or the products, so the barrier is only the rise to the higher of those."], "run_times": ["a search for a fragment's poses with the learned potential PET-MAD (68 atoms): 501 s on 16 vCPUs (AMD EPYC).", "a search for a step's saddles with the learned potential PET-MAD (71 atoms): 1,443 s on 16 vCPUs (AMD EPYC).", "rev-vdW-DF2 search for a saddle and its ends in our DFT code, with the learned potential PET-MAD choosing the steps, 2 runs (71 atoms): 425 to 601 s each on 16 vCPUs (AMD EPYC).", "rev-vdW-DF2 relaxation of a slab in our DFT code (64 atoms): 17 s on 16 vCPUs (AMD EPYC).", "rev-vdW-DF2 single point on a slab in our DFT code, with a search for lower electronic states, 3 runs (64 to 71 atoms): 14 to 198 s each on 16 vCPUs (AMD EPYC).", "r²SCAN+rVV10 single point on a slab in our DFT code, with a search for lower electronic states, 2 runs (64 to 71 atoms): 59 to 135 s each on 16 vCPUs (AMD EPYC).", "optB88-vdW single point on a slab in our DFT code, with a search for lower electronic states, 2 runs (64 to 71 atoms): 23 to 41 s each on 16 vCPUs (AMD EPYC, Intel Xeon).", "RPBE single point on a slab in our DFT code, with a search for lower electronic states, 2 runs (64 to 71 atoms): 12 to 32 s each on 16 vCPUs (AMD EPYC).", "searches for saddles and their ends with a learned potential, and not DFT (71 atoms): 26 s on one shared H100.", "rev-vdW-DF2 force constants of an adsorbate by finite differences in our DFT code, 2 runs (71 atoms): 223 to 498 s each on 16 vCPUs (AMD EPYC, Intel Xeon)."]}